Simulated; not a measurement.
{"formula": "MgPd6Au8", "space_group": "R-3", "property": "Mössbauer parameters", "of": {"nucleus": "197Au"}, "method": {"name": "r²SCAN", "program": "dft", "known_error": "Those of linear gold(I) were 11 to 38% too small, and those of square-planar gold(III) up to 1.9 mm/s off, most of all where the measured one is near zero."}, "notes": ["Spin–orbit coupling is left out, which can move the gradients at and beside Au. In our tests it moved some heavy elements' by next to nothing, and Bi's in Bi₂Se₃ by over half."], "values": {"sites": {"Au1": {"isomer_shift_mm_per_s": null, "quadrupole_splitting_mm_per_s": 0.24, "Vzz_1e21_V_per_m2": 2.22, "asymmetry": 0, "Vzz_axis": "along c (towards a neighbouring Au)"}, "Au2": {"isomer_shift_mm_per_s": null, "quadrupole_splitting_mm_per_s": -0.68, "Vzz_1e21_V_per_m2": -6.39, "asymmetry": 0.13, "Vzz_axis": "towards a neighbouring Au"}}}, "structure": {"cell": {"a": 7.128, "c": 17.1}, "sites": [["Mg", "3a", 0, 0, 0], ["Pd", "18f", 0.0196, 0.2582, 0.7063], ["Au", "6c", 0, 0, 0.4164], ["Au", "18f", 0.0488, 0.7949, 0.1326]], "relaxed_in": "r²SCAN", "starting_structure": "a calculated one from the Alexandria database"}, "ground_state": {"method": "r²SCAN", "program": "dft", "energy_above_hull_meV_per_atom": 92, "magnetic_order": "none"}, "notes_on_the_results": {"notes": ["The parameters are for atoms at rest. Velocities are for the γ ray of 77.3 keV. The splitting has the sign of eQVzz, for the ground level's tabulated quadrupole moment Q of +547 mb (Stone, IAEA, INDC(NDS)-0833, 2021). A site's number counts its element's sites in the structure's order.", "At Au1 the isomer shift comes out as +0.62 mm/s.", "At Au2 the isomer shift comes out as +0.41 mm/s.", "By Löwdin's projections in the DFT code, Au1's d orbitals hold 9.75 electrons, and dxy + dx²−y² − (dxz + dyz)/2 − dz² is 0.00, with z along the axis of Vzz; Au2's d orbitals hold 9.76 electrons, and dxy + dx²−y² − (dxz + dyz)/2 − dz² is +0.01, with z along the axis of Vzz. These counts move charge from anions to cations, so they compare only between sites with like neighbours, and to about 0.03 electron. A positive imbalance makes Vzz more positive, but uneven p orbitals, which aren't counted, often outweigh it.", "The isomer shift is against a source in Pt, from the density at the nucleus by a straight line that is fitted to the measured shifts of 12 sites. It misses those by nearly a fifth of their range, so the shift isn't given as a value."]}, "run_times": {"this_property": ["r²SCAN single point with electric field gradients (15 atoms, 9×9×9 k-mesh): 57 s on 16 vCPUs (Intel Xeon).", "r²SCAN single point with electric field gradients on a coarser k-mesh as a check (15 atoms, 7×7×7 k-mesh): 67 s on 4 vCPUs (Intel Xeon).", "r²SCAN single point (15 atoms, 7×7×7 k-mesh): 27 s on 16 vCPUs (Intel Xeon).", "Together these used 27 vCPU-minutes."]}}